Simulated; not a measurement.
{"formula": "Ba2SbO5", "space_group": "Pnma", "property": "electric field gradients and quadrupole couplings", "method": {"name": "r²SCAN", "program": "dft", "known_error": "In our tests on 74 crystals, none a known magnet or with a U, 83 quadrupole couplings lay typically 10% from the measured ones, but small ones can be far off, and in four salts with nearly degenerate d orbitals Fe's Mössbauer splittings were mostly 1.6 to 3 times too large."}, "notes": ["The gradients are for atoms at rest. Vzz is the tensor's principal value of largest size. A coupling is the size of eQVzz/h, for the isotope's tabulated quadrupole moment Q (Stone, IAEA, INDC(NDS)-0833, 2021). A site's number counts its element's sites in the structure's order.", "Spin–orbit coupling is left out, which can move the gradients at and beside Sb. In our tests it moved some heavy elements' by next to nothing, and Bi's in Bi₂Se₃ by over half.", "The gradients are those of the magnetic state, whose order, uneven filling of the orbitals or slight distortion can give a site a gradient or an asymmetry that the structure's symmetry forbids. Where it makes a site's atoms differ, the largest is given. An NQR line leaves out the hyperfine field of that order, which would split it.", "The remaining notes are on the crystal's structure and ground state.", "r²SCAN can give a metal moments that are too large, or that the real one lacks, and can choose the wrong order."], "caution": "Some of these results are doubtful; see the notes after them.", "values": {"sites": {"Ba1": {"Vzz_1e21_V_per_m2": -6.28, "asymmetry": 0.68, "isotope": "137Ba", "quadrupole_coupling_size_MHz": 35.8, "highest_NQR_line_MHz": 19.2}, "Ba2": {"Vzz_1e21_V_per_m2": -7.19, "asymmetry": 0.9, "isotope": "137Ba", "quadrupole_coupling_size_MHz": 41.0, "highest_NQR_line_MHz": 23.1}, "Sb": {"Vzz_1e21_V_per_m2": -12.8, "asymmetry": 0.22, "Vzz_axis": "towards a neighbouring O", "isotope": "121Sb", "quadrupole_coupling_size_MHz": 168, "highest_NQR_line_MHz": 49.9}, "O1": {"Vzz_1e21_V_per_m2": 9.64, "asymmetry": 0.12, "isotope": "17O", "quadrupole_coupling_size_MHz": 5.97, "highest_NQR_line_MHz": 1.79}, "O2": {"Vzz_1e21_V_per_m2": 7.59, "asymmetry": 0.01, "isotope": "17O", "quadrupole_coupling_size_MHz": 4.7, "highest_NQR_line_MHz": 1.41}, "O3": {"Vzz_1e21_V_per_m2": 5.3, "asymmetry": 0.16, "isotope": "17O", "quadrupole_coupling_size_MHz": 3.28, "highest_NQR_line_MHz": 0.979}, "O4": {"Vzz_1e21_V_per_m2": 6.08, "asymmetry": 0.87, "isotope": "17O", "quadrupole_coupling_size_MHz": 3.76, "highest_NQR_line_MHz": 1.02}}}, "structure": {"cell": {"a": 7.533, "b": 5.766, "c": 11.638}, "sites": [["Ba", "4c", 0.015, 0.25, 0.2213], ["Ba", "4c", 0.3399, 0.25, 0.9174], ["Sb", "4c", 0.3322, 0.25, 0.5617], ["O", "4a", 0, 0, 0], ["O", "4c", 0.2165, 0.25, 0.4106], ["O", "4c", 0.4773, 0.25, 0.6997], ["O", "8d", 0.175, 0.0032, 0.62]], "relaxed_in": "r²SCAN", "starting_structure": "a calculated one from the Alexandria database"}, "ground_state": {"method": "r²SCAN", "program": "dft", "energy_above_hull_meV_per_atom": 104, "magnetic_order": "ferromagnetic"}, "notes_on_the_results": {"notes": ["By Löwdin's projections, Sb's p orbital along the axis of Vzz holds 0.61 electrons, and the two across it 0.59 each on average. These counts move charge from anions to cations, so they compare only between sites with like neighbours, and to about 0.03 electron. In our tests an imbalance of under 0.2 electron followed the gradient poorly.", "At Ba1, Ba2, O1, O2, O3 and O4, a coarser mesh of k-points may change the gradient by up to a quarter, or by 0.04 × 10²¹ V/m² where it is small.", "Where the asymmetry is near 1, Vzz's sign and axis say little.", "The remaining notes are on the crystal's structure and ground state.", "The ground state's Fermi level lies about 0.5 eV below a gap of about 3.4 eV, with 4 holes between them for every 32 atoms. The crystal's carriers and moments are those of holes in its anions' p bands. A functional without exact exchange spreads such holes too far, and so can a hybrid on the same symmetric structure. A real crystal would probably trap them, on single anions or in bonds between two, and not be a magnetic metal."]}, "run_times": {"this_property": ["r²SCAN single point with electric field gradients, 2 runs (32 atoms, spin-polarised): 74 s (108 k-points) and 2.1 min (210 k-points) on 16 vCPUs (AMD EPYC).", "r²SCAN single point (32 atoms, 180 k-points, spin-polarised): 2.0 min on 16 vCPUs (AMD EPYC).", "Together these used 86 vCPU-minutes."]}}